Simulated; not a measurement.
{"step": "NbCp(CO)* → Nb(Cp)* + CO*", "abbreviations": {"Cp": "cyclopentadienyl, C5H5"}, "face": "NbSi₂(10-12)", "about": "Part of a network of reactions for the thermal atomic layer deposition of NbSi2 on itself. The slab was cut from the crystal at rev-vdW-DF2's lattice (a = 4.810, c = 6.607 Å), and is 7.6 Å thick, with its lowest 52% of atoms held and Si outermost. In rev-vdW-DF2 it had the lowest surface energy, by only 1 to 3%, of 24 endings of 6 low-index faces that aren't polar, each in its smallest cell, at chemical potentials midway between those of the film's equilibria with its two neighbouring solids. In rev-vdW-DF2's tests of this slab with Cl, CO and an adatom, a finer k-mesh than the energies' moved an energy of adsorption by up to 0.006 eV (0.5%), a wider cell (where the site was the same) by 0.01 eV (1.0%), and more held layers by 0.03 eV (2.5%), where the percentages are of those energies' mean size.", "method": "Plane-wave PAW DFT in our DFT code. rev-vdW-DF2 made the structures and vibrations, from starts that learned potentials proposed, and r²SCAN+rVV10, optB88-vdW and RPBE are single points on those structures. optB88-vdW is close kin to rev-vdW-DF2, so their agreement shows little, and RPBE has no dispersion, so it binds large fragments too weakly. A star marks what is adsorbed. Each fragment is alone in its cell on a clean face, where a film that grows is crowded and rough. Energies are electronic, with no zero-point energy unless they say so. The slab is Nb27Si60, with its lowest 45 atoms held, in a cell of 1.53 nm² by 25 Å, with a dipole correction. Its k-mesh is 2×2 shifted for structures and 3×3 shifted for energies, which are extrapolated from a Gaussian smearing of 0.2 eV. Each energy had a search for lower electronic states. rev-vdW-DF2's also tested for a magnet, and the other methods have spin only where it found one. Wavenumbers are with the slab held still, so by the reduced mass the stretch of a bond to one of its atoms is too low, by up to about half where that atom is much the lighter. Reactants and products are each at their lowest found, and apart, from runs that aren't among those timed here. Atoms count as bonded within 1.22 times the sum of their covalent radii plus 0.1 Å, and hollows of different stacking aren't told apart.", "search": "The learned potential PET-MAD began 18 scans and 40 guesses with the bonds half made, and refined the lowest, which it also tried at 24 other places. Another learned potential climbed from 32 copies of the lowest tops. A second search began from a low pose of NbCp(CO)* that DFT had relaxed. DFT tried 3 of the lowest paths, and a lower one may exist. Moves between sites and conformers are taken to be faster than the step. One calculator jumped between all these structures, which is the likely cause of any warning on its trajectory's energy.", "known_errors": ["Against 15 barriers of small molecules on Ru, Rh, Ir and NiAl, derived from measurements (three are those of functionals that match molecular beams, one of them RPBE), the mean absolute error was 0.41 eV (46% of the mean size) in rev-vdW-DF2, 0.50 (55%) in r²SCAN+rVV10, 0.35 (39%) in optB88-vdW and 0.16 (18%) in RPBE. On average rev-vdW-DF2 put the 7 from the gas 0.56 eV (77%) too low, the 5 splittings on the surface 0.29 eV (31%) too low and the 3 recombinations 0.28 eV (22%) too high. In rev-vdW-DF2, 29 differences between them of over 0.2 eV (0.87 on average) were 58% off, and 86% had the right sign. So rev-vdW-DF2 missed our pass mark (0.2 eV and 25%, with differences under 50% off and 85% right in sign). RPBE met it. Trends between faces are barely tested. No measured case had a halogen, a precursor or a large ligand, or was on Mo or a silicide.", "In all 26 whole reactions that were checked against tabulated enthalpies (of metal halides, carbonyls and RuO₄), all four methods put the way from the gaseous precursor to the film too far uphill, by a mean 1.6 to 1.9 eV a molecule (47% to 57% of the mean size). Their spread doesn't show this error, and how it's shared among the steps is unknown.", "A random 162 steps were searched again on PET-MAD alone, about three times as hard and from another seed. In rev-vdW-DF2 its top was over 0.1 eV lower (about 14% of a typical barrier) in 24, and that much higher in 11. Only 10 of the lower ones were converged saddles that lead to the products, and those were at most 0.5 eV lower.", "As a test of the program alone, VASP made r²SCAN+rVV10 single points on the same structures for 1099 steps of smaller fragments without spin. Its barriers differed from our DFT code's by a mean 0.004 eV (0.6% of their mean size), and by at most 0.03."], "outcome": "On the lowest proposed path DFT found no saddle, and its start relaxed straight to the products. The top is no stationary point: DFT relaxed it with its reacting coordinates held where PET-MAD's path was highest, and with springs on any other bond within the adsorbate that was about to part.", "top_above_the_reactants_eV": {"rev-vdW-DF2": 0.31, "r²SCAN+rVV10": 0.31, "optB88-vdW": 0.36, "RPBE": -0.2, "range": "0.56 eV, 190% of their mean size (0.05 eV without RPBE)"}, "reaction_energy_eV": {"rev-vdW-DF2": -0.18, "r²SCAN+rVV10": -0.2, "optB88-vdW": -0.08, "RPBE": -0.82, "range": "0.74 eV, 231% of their mean size (0.12 eV without RPBE)", "signs": "agree"}, "rates": {"about": "By transition-state theory, at kT/h over the highest in free energy of the top and the two sides, with no tunnelling, diffusion or count of equivalent paths. Where two fragments meet, a constant is per site, and is to be multiplied by both coverages. The adsorbate's atoms vibrate harmonically on a rigid slab, with imaginary modes and those under 50 cm⁻¹ raised to that, which understates the entropy of what is loosely bound.", "°C": [200, 300, 400], "forward": {"rev-vdW-DF2_zero_point_change_to_the_top_eV": -0.01, "rev-vdW-DF2_prefactor_over_the_top_at_300_°C_per_s": "3.3e+13", "log10_rate_constant_per_s": {"rev-vdW-DF2": [10.2, 10.8, 11.3], "r²SCAN+rVV10": [10.3, 10.9, 11.3], "optB88-vdW": [9.7, 10.4, 10.9], "RPBE": [13.0, 13.1, 13.1], "range": [3.3, 2.7, 2.2], "range_without_RPBE": [0.6, 0.5, 0.4]}}, "backward": {"rev-vdW-DF2_zero_point_change_to_the_top_eV": -0.01, "rev-vdW-DF2_prefactor_over_the_top_at_300_°C_per_s": "8.8e+11", "log10_rate_constant_per_s": {"rev-vdW-DF2": [6.8, 7.7, 8.3], "r²SCAN+rVV10": [6.6, 7.5, 8.2], "optB88-vdW": [7.3, 8.1, 8.7], "RPBE": [2.7, 4.3, 5.4], "range": [4.6, 3.8, 3.3], "range_without_RPBE": [0.7, 0.6, 0.5]}}}, "in_rev-vdW-DF2": {"apart": {"NbCp(CO)*": "Nb to 2 Nb and 3 Si; C to 2 Nb and 1 Si; O to 1 Nb", "Nb(Cp)*": "Nb to 2 Nb and 5 Si", "CO*": "C to 1 Nb"}, "along_the_path": {"top": {"eV_against_the_top_on_the_structures_mesh": 0.0, "parting_Nb1–C12_Å": 3.11, "bonded": "Nb to 2 Nb and 4 Si; C to 1 Nb"}, "after": {"eV_against_the_top_on_the_structures_mesh": -0.4, "parting_Nb1–C12_Å": 3.53, "bonded": "Nb to 2 Nb and 5 Si; C to 1 Nb"}}, "at_the_top": {"bonds_to_the_slab_Å": {"Nb1–Si(s)": [2.58, 2.6, 2.61, 2.7], "Nb1–Nb(s)": [3.0, 3.51], "C12–Nb(s)": [2.11]}, "own_bonds_Å": {"Nb1–C2": 2.43, "Nb1–C4": 2.41, "C2–C4": 1.42, "Nb1–C6": 2.4, "C4–C6": 1.43, "Nb1–C8": 2.41, "C6–C8": 1.43, "Nb1–C10": 2.42, "C2–C10": 1.42, "C8–C10": 1.43, "C12–O13": 1.17}, "bader_charge_e": 0.22, "bader_charges_e": {"Nb1": 1.1, "C2": -0.13, "C4": -0.15, "C6": -0.15, "C8": -0.14, "C10": -0.14, "C12": 0.62, "O13": -1.14}, "work_function_eV": {"clean": 4.98, "with_it": 4.53}, "d_band_centre_of_the_bonded_atoms_when_clean_eV": 0.64, "largest_move_of_a_slab_atom_Å": 0.38, "wavenumbers_cm-1": "45 55 66 75 86 105 151 183 309 331 347 359 386 394 588 595 785 797 800 820 823 876 884 993 1001 1048 1050 1104 1245 1342 1348 1410 1412 1858 3130 3136 3147 3149 3160", "structure_Å": "Nb1 0.00 0.00 1.02; C2 -0.85 0.12 3.29; H3 -1.68 0.78 3.54; C4 -0.94 -1.23 2.86; H5 -1.86 -1.79 2.71; C6 0.38 -1.72 2.64; H7 0.66 -2.71 2.30; C8 1.29 -0.66 2.94; H9 2.38 -0.72 2.90; C10 0.53 0.48 3.33; H11 0.92 1.44 3.64; C12 -0.26 3.09 1.28; O13 -0.61 3.44 2.34; Si(s) -0.41 -0.13 -1.56; Nb(s) 0.35 2.48 -0.64; Nb(s) -2.83 -1.14 -0.72; Si(s) 1.39 -1.66 -0.60; Si(s) 2.23 0.72 -0.06; Si(s) -2.07 1.25 0.06"}}, "notes": ["Another path has a saddle in rev-vdW-DF2, at +0.68 eV from this top.", "In RPBE the top lies below the reactants or the products, so the barrier is only the rise to the higher of those."], "doubts": ["Some of these results are doubtful; see the notes after them."], "notes_on_the_results": {"doubts": ["NbCp(CO)* moves an atom of the slab by 1.0 Å, so it doesn't simply lie on the face as that was cut."]}, "run_times": ["a search for a fragment's poses with the learned potential PET-MAD (100 atoms): 1,020 s on 16 vCPUs (Intel Xeon).", "a search for a step's saddles with the learned potential PET-MAD, 2 runs (100 atoms): 590 to 1,326 s each on 16 vCPUs (AMD EPYC, Intel Xeon).", "rev-vdW-DF2 search for a saddle and its ends in our DFT code, with the learned potential PET-MAD choosing the steps, 3 runs (100 atoms): 826 to 2,076 s each on 16 vCPUs (AMD EPYC, Intel Xeon).", "rev-vdW-DF2 relaxation of a slab in our DFT code (87 atoms): 33 s on 16 vCPUs (AMD EPYC).", "rev-vdW-DF2 single point on a slab in our DFT code, with a search for lower electronic states, 3 runs (87 to 100 atoms): 16 to 374 s each on 16 vCPUs (AMD EPYC, Intel Xeon).", "r²SCAN+rVV10 single point on a slab in our DFT code, with a search for lower electronic states, 2 runs (87 to 100 atoms): 89 to 157 s each on 16 vCPUs (AMD EPYC).", "optB88-vdW single point on a slab in our DFT code, with a search for lower electronic states, 2 runs (87 to 100 atoms): 48 to 73 s each on 16 vCPUs (AMD EPYC, Intel Xeon).", "RPBE single point on a slab in our DFT code, with a search for lower electronic states, 2 runs (87 to 100 atoms): 24 to 62 s each on 16 vCPUs (AMD EPYC, Intel Xeon).", "searches for saddles and their ends with a learned potential, and not DFT (100 atoms): 35 s on one shared H100.", "rev-vdW-DF2 force constants of an adsorbate by finite differences in our DFT code, 3 runs (100 atoms): 327 to 581 s each on 16 vCPUs (AMD EPYC)."]}